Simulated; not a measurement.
{"formula": "Mn2Au8Zn", "space_group": "C2/m", "property": "magnetocrystalline anisotropy and orbital moments", "method": {"name": "r²SCAN with spin–orbit coupling, in the projected form, by second variation, summed by tetrahedra", "program": "dft", "known_error": "On 20 ferromagnetic metals in our tests, given their measured structures and orders, it had the measured easy direction for 16 and the anisotropy constant within a factor of two for 10, but another order can reverse its sign. r²SCAN has no unique form for spins that can tilt. On 60 random magnets with small cells, in the DFT code but with smearing, older PAW data and coarser k-meshes, the spin–orbit part in its multicollinear form, which we trust less, differed from the projected form's by a median of 21%, and had the other sign for 6. In the projected form, second variation came within 10% of self-consistent runs for 56 of the 58 of those that had both."}, "notes": ["In the calculated order, spins are opposed in all of the Mn–Mn pairs at 3.04 Å and in none at 4.12 Å. The real crystal's pattern can be another.", "The anisotropy is for 0 K, and includes the dipolar energy. We haven't tested the orbital moments against measurements.", "An element's sites are numbered as they come in the structure.", "The remaining notes are on the crystal's structure and ground state.", "r²SCAN can give a metal moments that are too large, or that the real one lacks, and can choose the wrong order."], "caution": "Some of these results are doubtful; see the notes after them.", "values": {"anisotropy_constant_MJ_per_m3": 0.03, "anisotropy_energy_meV_per_magnetic_atom": 0.017, "easy_axis": "b", "hard_axis": "[0.46 0 1]", "direction_is_clear_of_the_k_point_error": false, "orbital_moments_μB": {"spins along b": {"Mn": -0.002, "Au1": 0.004, "Au3": 0.005, "Au4": 0.008}, "spins along [−0.43 0 1]": {"Mn": -0.003, "Au1": 0.009, "Au3": 0.005, "Au4": 0.005}}}, "structure": {"cell": {"a": 14.489, "b": 4.117, "c": 6.529, "beta": 108.09}, "sites": [["Mn", "4i", 0.2769, 0, 0.3575], ["Au", "4i", 0.0982, 0, 0.4439], ["Au", "4i", 0.179, 0, 0.9093], ["Au", "4i", 0.3593, 0, 0.8124], ["Au", "4i", 0.456, 0, 0.2722], ["Zn", "2a", 0, 0, 0]], "relaxed_in": "r²SCAN", "starting_structure": "a calculated one from the Alexandria database"}, "ground_state": {"method": "r²SCAN", "program": "dft", "energy_above_hull_meV_per_atom": 26, "magnetic_order": "antiferromagnetic"}, "notes_on_the_results": {"notes": ["Spin–orbit coupling is added to the collinear state by second variation. In r²SCAN the spin moments within atomic spheres are Mn ±4.26 μB.", "The easiest direction comes out as b. Spins along [−0.43 0 1] cost 0.017 meV per magnetic atom more, and along [0.46 0 1], the hardest, 0.293. The barrier between the first two is K = 0.030 MJ/m³, to within about 0.126 from the k-points and how they are summed. K is too near its error, so which direction is easier isn't settled.", "In meV per magnetic atom, the energy along [−0.43 0 1] less that along b is made of −0.022 from spin–orbit coupling in second variation with smearing, +0.000 from removing the smearing and +0.039 from the dipolar fields between the atoms (without a sample's shape). Half the change in each element's spin–orbit energy is Mn +0.048, Au −0.104, Zn +0.001. That splits what two elements cause together equally between them, and would add up to the first part if second order were exact. Here the shares add up to −0.055, which is far from it, so they are at best a rough guide to which element causes the anisotropy.", "Orbital moments are means over a site's atoms, projected on orthogonalised (Löwdin) atomic orbitals, in second variation, and positive where parallel to the atom's spin.", "The elements' parts add up to far more than the first part, as second order isn't enough, so second variation may be far off a self-consistent result.", "The dipolar part is summed over the spin density of the run without spin–orbit coupling. It leaves out each atom's field on itself, taking an atom to be all the points that lie nearest to it.", "In its projected form, r²SCAN sees the spin density only along the direction that is being tested, so a tilt of the spins away from that direction has no exchange field.", "The finest k-mesh has 6,075 points. The directions' energies are summed on it by tetrahedra, which have no smearing but converge more slowly with the k-mesh. The density, the spin and orbital moments and the elements' shares have a Gaussian smearing of 0.1 eV. The PAW data and the cutoff, of 528 eV, are the defaults of the DFT code."]}, "run_times": {"this_property": ["r²SCAN single point (11 atoms, 225 k-points, spin-polarised): 38 s on 8 vCPUs (Intel Xeon).", "NumPy and SciPy, dipolar sum over the spin density: 4 s on 8 vCPUs (Intel Xeon).", "r²SCAN single point with force-theorem magnetic anisotropy, continued from the converged state, 2 runs (11 atoms, 225 k-points, spin-polarised): 9.9 min (1,800-point k-mesh for the non-self-consistent bands) and 22 min (6,075-point k-mesh for the non-self-consistent bands) on 8 vCPUs (Intel Xeon).", "Together these used 4.4 vCPU-hours."]}}